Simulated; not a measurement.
{"formula": "Mg14MnZn", "space_group": "Amm2", "property": "plasma frequency and Fermi velocity", "method": {"name": "r²SCAN", "program": "The DFT code and BoltzTraP2 26.3.1", "known_error": "In our tests on 28 metals, its plasma frequencies missed the measured ones by 13% in the median and were mostly too high, most of all in the magnets Fe and FeSn, at 1.7 and 2.6 times the measured."}, "notes": ["BoltzTraP2 interpolated the bands from 5211 irreducible k-points. The sums over the Fermi surface are at 300 K, without spin–orbit coupling. The plasma frequency is Drude's, unscreened. All electrons are taken to have one mean free path λ, which isn't calculated. Correlations that make electrons heavier are left out.", "These are the figures of the magnetic order that is given, and can change much with that order.", "The remaining notes are on the crystal's structure and ground state.", "r²SCAN can give a metal moments that are too large, or that the real one lacks, and can choose the wrong order."], "values": {"plasma_frequency_eV": 4.96, "rms_fermi_velocity_1e5_m_per_s": 7.29, "resistivity_times_mean_free_path_1e-16_ohm_m2": 16.1, "lowest_plasma_frequency_eV": 4.54, "highest_plasma_frequency_eV": 5.17, "resistivity_times_mean_free_path_along_best_axis_1e-16_ohm_m2": 14.8, "resistivity_times_mean_free_path_along_worst_axis_1e-16_ohm_m2": 19.0, "spin_polarisation_of_current_percent": 25}, "structure": {"cell": {"a": 10.043, "b": 6.281, "c": 10.814}, "sites": [["Mg", "2a", 0, 0, 0.0007], ["Mg", "2a", 0, 0, 0.5], ["Mg", "4c", 0.255, 0, 0.167], ["Mg", "4c", 0.2524, 0, 0.6665], ["Mg", "4d", 0, 0.2507, 0.7524], ["Mg", "4e", 0.5, 0.2476, 0.7474], ["Mg", "8f", 0.2633, 0.2498, 0.4214], ["Mn", "2b", 0.5, 0, 0.5032], ["Zn", "2b", 0.5, 0, 0.0007]], "relaxed_in": "r²SCAN", "starting_structure": "a calculated one from the Alexandria database"}, "ground_state": {"method": "r²SCAN", "program": "dft", "energy_above_hull_meV_per_atom": 43, "magnetic_order": "ferromagnetic"}, "notes_on_the_results": {"notes": ["The plasma frequency is 5.17 eV along b, 5.13 along c and 4.54 along a, with a root mean square of 4.96.", "The resistivity times λ is 14.8 × 10⁻¹⁶ Ω m² along b, 15.0 along c and 19.0 along a, with a harmonic mean of 16.1.", "The mean plasma frequency is 3.92 eV for the majority spin and 3.04 eV for the minority spin, which add in squares. In these sums the two spins have 0.17 and 0.21 states per eV and atom, with root-mean-square velocities of 8.62 and 6.01 × 10⁵ m/s. With one relaxation time, the current's spin polarisation is 25%, in favour of the majority spin."]}, "run_times": {"this_property": ["r²SCAN single point with band energies, 22 runs (16 atoms, 768 k-points, spin-polarised): from 91 s (bands at 117 k-points) to 6.6 min (bands at 579 k-points) on 16 vCPUs (Intel Xeon), summing to 82 min.", "BoltzTraP2, band interpolation and Boltzmann transport, 5 runs (16 atoms): from 9 s (22 bands, 52 irreducible k-points) to 38 s (24 bands, 1,799 irreducible k-points) on 4 vCPUs (AMD EPYC), summing to 1.9 min.", "BoltzTraP2, band interpolation and Boltzmann transport (16 atoms, 24 bands, 5,211 irreducible k-points): 2.1 min on 32 vCPUs (AMD EPYC).", "Together these used 23 vCPU-hours."]}}